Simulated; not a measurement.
{"formula": "Sc4AuSbO", "space_group": "Cmcm", "property": "relaxed structure and formation energy", "method": {"name": "r²SCAN", "program": "our DFT code", "known_error": "On compounds other than oxides and halides in our tests, it missed measured formation enthalpies by 0.06 eV per atom and volumes by 1.6% on average. Its competing phases and elements may have used any of our builds. Put on one zero, their energies agreed within 0.13 meV per atom in nine of ten, but about one magnetic run in fifty ended in another state."}, "notes": ["A learned potential took the relaxation's first steps, and DFT finished it. No distortion of lower symmetry was looked for, except any that an order of spins or orbitals brings, so the crystal may be unstable against one.", "The values with spin–orbit coupling rest on a further run, with no atom moved. All the others leave it out. In our tests on six compounds, our DFT code and VASP differed by 0.01 eV per atom on average in the coupling's effect on the formation energy.", "The hull is built from a list of measured and predicted phases of these elements, in the same method. Most of those were relaxed by a learned potential and then loosely by DFT, which in a few left the potential's cell as it was.", "In our tests the cohesive energies of 22 transition metals missed by 0.4 eV per atom on average, and a compound carries its elements' errors in proportion.", "The states at the Fermi level are averaged over about 0.1 eV.", "A label such as Sc1 counts that element's sites, in the structure's order.", "Our list of phases has no other structure of this formula, so none was compared."], "structure": {"cell": {"a": 6.018, "b": 14.889, "c": 6.032}, "sites": [["Sc", "4c", 0, 0.0645, 0.25], ["Sc", "4c", 0, 0.4105, 0.25], ["Sc", "8d", 0.25, 0.25, 0], ["Au", "4c", 0, 0.8811, 0.25], ["Sb", "4c", 0, 0.6065, 0.25], ["O", "4c", 0, 0.2564, 0.25]], "relaxed_in": "r²SCAN", "before_relaxation": {"source": "a calculated one from the Alexandria database", "space_group": "Cmcm", "cell": {"a": 6.06, "b": 14.898, "c": 6.073}, "sites": [["Sc", "4c", 0, 0.0675, 0.25], ["Sc", "4c", 0, 0.4107, 0.25], ["Sc", "8d", 0.25, 0.25, 0], ["Au", "4c", 0, 0.8823, 0.25], ["Sb", "4c", 0, 0.6065, 0.25], ["O", "4c", 0, 0.2533, 0.25]]}}, "values": {"formation_energy_eV_per_atom": -1.526, "energy_above_hull_meV_per_atom": 71, "cohesive_energy_eV_per_atom": 5.09, "band_gap_eV": 0.0, "states_at_fermi_level_per_eV_per_atom": 0.35, "unenhanced_sommerfeld_coefficient_mJ_per_K2_per_mol_of_atoms": 0.82, "density_g_per_cm3": 6.32, "volume_Å3_per_atom": 19.31, "magnetic_order": "none", "formation_energy_with_spin_orbit_eV_per_atom": -1.542, "band_gap_with_spin_orbit_eV": 0.0, "states_at_fermi_level_with_spin_orbit_per_eV_per_atom": 0.38, "dimensions_of_bonding": 3, "is_polar": false, "nearest_neighbours_Å": {"Sc–O": 2.13, "Sc–Au": 2.73, "Sc–Sb": 2.92}, "neighbours": {"Sc1": "3 Au (1 at 2.73 and 2 at 3.12 Å), 1 O at 2.86 Å, 2 Sb at 3.07 Å and 6 Sc (4 at 3.49 and 2 at 3.58 Å)", "Sc2": "1 O at 2.29 Å, 3 Sb (1 at 2.92 and 2 at 3.03 Å), 2 Au at 3.04 Å and 4 Sc at 3.20 Å", "Sc3": "2 O at 2.13 Å (180° apart), 2 Au at 2.89 Å, 8 Sc at 3.01 to 3.49 Å and 2 Sb at 3.02 Å", "Au": "9 Sc at 2.73 to 3.12 Å", "Sb": "9 Sc at 2.92 to 3.07 Å", "O": "6 Sc (4 at 2.13, 1 at 2.29 and 1 at 2.86 Å) [OSc₆ octahedron, uneven bonds]"}, "lowest_mixture_of_other_formulas": [{"formula": "Sc3AuO", "space_group": "I4/mcm", "share_of_atoms": 0.714, "formation_energy_eV_per_atom": -1.787, "structure_is_from": "OQMD"}, {"formula": "ScSb", "space_group": "Fm-3m", "share_of_atoms": 0.286, "formation_energy_eV_per_atom": -1.121, "structure_is_from": "the Materials Project"}], "energy_above_that_mixture_meV_per_atom": 71}, "notes_on_the_results": {"notes": ["The formation energy is relative to hcp Sc (ferromagnetic in r²SCAN, unlike the real metal; the moments lower that metal by about 40 meV per Sc atom), fcc Au, rhombohedral Sb and O₂ molecules.", "No lower state came from starting with parallel or opposed spins. The first, coarse run had moments, which died in the relaxation."]}, "run_times": {"relaxation_and_ground_state": ["The learned potential PET-MAD, first guess at the structure, which DFT may not use (14 atoms): 17 s on 4 vCPUs (Intel Xeon).", "Our DFT code, r²SCAN single point, 7 runs (14 atoms): from 12 s (120 k-points, light settings) to 31 s (120 k-points, spin-polarised, light settings) on 4 vCPUs (AMD EPYC), summing to 2.4 min.", "Our DFT code, r²SCAN single point, 5 runs: from 10 s (14 atoms, 320 k-points) to 30 s (28 atoms, 60 k-points, spin-polarised, light settings) on 16 vCPUs, summing to 99 s.", "Our DFT code, r²SCAN relaxation, 2 runs (14 atoms, 144 k-points, spin-polarised, 6 steps): 32 to 45 s each on 16 vCPUs (AMD EPYC).", "Our DFT code, r²SCAN single point with band energies (14 atoms, 160 k-points, bands at 166 k-points): 29 s on 16 vCPUs (Intel Xeon).", "Our DFT code, r²SCAN single point with density of states (14 atoms, 72 k-points, 576-point k-mesh for the density of states): 14 s on 16 vCPUs (Intel Xeon).", "Our DFT code, r²SCAN+SOC single point with density of states (14 atoms, 72 k-points, 576-point k-mesh for the density of states): 32 s on 16 vCPUs (AMD EPYC).", "Together these used 77 vCPU-minutes."]}}